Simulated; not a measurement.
{"formula": "LiS2", "space_group": "P2_1/c", "property": "relaxed structure and formation energy", "method": {"name": "r²SCAN", "program": "dft", "known_error": "On compounds other than oxides and halides in our tests, it missed measured formation enthalpies by 0.06 eV per atom and volumes by 1.6% on average. Its competing phases and elements may have used any of our builds. Put on one zero, their energies agreed within 0.13 meV per atom in nine of ten, but about one magnetic run in fifty ended in another state."}, "notes": ["A learned potential took the relaxation's first steps, and DFT finished it. No distortion of lower symmetry was looked for, except any that an order of spins or orbitals brings, so the crystal may be unstable against one.", "The hull is built from a list of measured and predicted phases of these elements, in the same method. Most of those were relaxed by a learned potential and then loosely by DFT, which in a few left the potential's cell as it was.", "A label such as Li1 counts that element's sites, in the structure's order.", "The formation energy is relative to bcc Li and orthorhombic S₈.", "The gap in r²SCAN is typically 20 to 30% too narrow, by our tests."], "structure": {"cell": {"a": 5.215, "b": 10.963, "c": 7.871, "beta": 94.73}, "sites": [["Li", "4e", 0.2328, 0.2217, 0.129], ["Li", "4e", 0.2631, 0.5822, 0.1462], ["S", "4e", 0.1871, 0.5969, 0.7137], ["S", "4e", 0.2034, 0.1041, 0.8471], ["S", "4e", 0.245, 0.0607, 0.3525], ["S", "4e", 0.2675, 0.7383, 0.8846]], "relaxed_in": "r²SCAN", "before_relaxation": {"source": "a calculated one from the Open Quantum Materials Database", "space_group": "P2_1/c", "cell": {"a": 5.186, "b": 10.873, "c": 7.809, "beta": 94.75}, "sites": [["Li", "4e", 0.2319, 0.2234, 0.1289], ["Li", "4e", 0.2646, 0.5837, 0.1461], ["S", "4e", 0.1873, 0.5959, 0.7136], ["S", "4e", 0.2067, 0.1031, 0.8487], ["S", "4e", 0.2441, 0.0628, 0.3556], ["S", "4e", 0.2694, 0.74, 0.8854]]}}, "values": {"formation_energy_eV_per_atom": -0.716, "energy_above_hull_meV_per_atom": 39, "cohesive_energy_eV_per_atom": 3.21, "band_gap_eV": 2.03, "gap_is_direct": true, "least_direct_gap_eV": 2.03, "density_g_per_cm3": 2.1, "volume_Å3_per_atom": 18.69, "magnetic_order": "none", "dimensions_of_bonding": 3, "is_polar": false, "nearest_neighbours_Å": {"S–S": 2.05, "Li–S": 2.49}, "neighbours": {"Li1": "5 S at 2.49 to 2.65 Å [LiS₅ square pyramid]", "Li2": "6 S at 2.58 to 2.79 Å [LiS₆ octahedron, angles 74 to 98°; 2 more S at 3.32 to 3.40 Å]", "S1": "3 S (2 at 2.05 and 1 at 2.07 Å)", "S2": "1 S at 2.05 Å and 3 Li (1 at 2.56, 1 at 2.58 and 1 at 2.62 Å)", "S3": "1 S at 2.05 Å and 4 Li at 2.49 to 2.79 Å", "S4": "1 S at 2.07 Å and 4 Li at 2.64 to 2.72 Å"}, "shortest_distances_of_other_pairs_Å": {"Li–Li": 3.41}, "lowest_mixture_of_other_formulas": [{"formula": "Li2S", "space_group": "Fm-3m", "share_of_atoms": 0.5, "formation_energy_eV_per_atom": -1.511, "structure_is_from": "the Materials Project"}, {"formula": "S", "share_of_atoms": 0.5}], "energy_above_that_mixture_meV_per_atom": 39}, "notes_on_the_results": {"notes": ["Through its 5 S, Li1 shares edges with 2 Li, and corners with 9 Li (Li–S–Li 94 to 169°). Through its 6 S, Li2 shares edges with 4 Li, and corners with 9 Li (Li–S–Li 94 to 173°).", "Learned potentials relaxed some other structures of this formula and put them higher, and DFT didn't calculate them, so one may still be lower. The nearest is in space group I-42d, and is estimated to lie about 30 meV per atom higher.", "The relaxed crystal is itself among the listed phases, one from OQMD.", "No moments survive from a start with parallel spins.", "The band gap is direct, at the zone-boundary point k = (0.5, 0, 0). Here k is in the reciprocal axes of the conventional cell."]}, "run_times": {"relaxation_and_ground_state": ["The learned potential PET-MAD, first guess at the structure, which DFT may not use (24 atoms): 18 s on 4 vCPUs (AMD EPYC).", "r²SCAN single point, 2 runs (24 atoms): 8 s (84 k-points) and 9 s (24 k-points, spin-polarised) on 16 vCPUs (Intel Xeon).", "r²SCAN relaxation (24 atoms, 24 k-points, 6 steps): 15 s on 16 vCPUs (Intel Xeon).", "r²SCAN single point with band energies, 2 runs (24 atoms, 24 k-points): 6 s (bands at 17 k-points) and 12 s (bands at 81 k-points) on 16 vCPUs (Intel Xeon).", "r²SCAN single point with band energies (24 atoms, 24 k-points, bands at 10 k-points): 19 s on 4 vCPUs (Intel Xeon).", "Together these used 16 vCPU-minutes."]}}